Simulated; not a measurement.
{"formula": "CaLaBi", "space_group": "I4/mmm", "property": "orbital make-up of the electronic states", "method": {"name": "r²SCAN+rVV10, with Löwdin's projections of the states", "program": "our DFT code", "known_error": "In our tests on 61 crystals, our DFT code and VASP agreed within 0.05 eV on a centre and 1 point on a share nine times in ten, but another choice of orbitals often changes a share by 10 to 60% of itself, and typically moves a centre by 0.1 eV, or by 0.3 for an early metal's d and 0.7 for a metal's p."}, "notes": ["Our DFT code projects the states on free atoms' orbitals, made orthogonal by Löwdin's method, and our own script averages over energy, so counts and shares are approximate.", "A shell's centre is the mean energy of the middle 80% of its filled states, over all its element's atoms, and its marks are the means around their 10% and 90% points. Its count includes its share of the bonds, so a formally empty shell has one too.", "Energies are from the Fermi level, and states are counted down to −12 eV, or −17 for La 5d, Bi 6s and Bi 6p. A shell may have gaps between its marks, so its centre is a mean and needn't be a level. Weight in a distant band can pull a mark far out, and the centre too.", "Densities of states are of both spins, and are converged to about 5%, except beside narrow peaks and in dips. Those at the Fermi level are averaged over about 0.1 eV, so beside a steep edge they take in its tail.", "The rest of the states lies in shells that aren't named, such as most elements' outer s, or in no orbital, as between the atoms. Most metals' empty p shells aren't projected on, so their neighbours' counts and shares take in part of that weight.", "The empty d shell of Ca is projected on for the shares, and not for the counts.", "The d shells of Ca and La are wide enough to take in part of the neighbours' states, so their weight in the filled states and at the Fermi level can be too high.", "The f shell of La is empty in the free atom, so its count is mixed in from other states, and its weight in the filled states and at the Fermi level depends much on the projection.", "These states are calculated without spin–orbit coupling, which would split Bi 6p.", "The remaining notes are on the crystal's structure and ground state.", "Another structure of this formula, one from OQMD in space group I4/mmm too but with its atoms arranged differently, lies 22 meV per atom below the crystal."], "caution": "The crystal's structure or ground state is in some doubt; see the notes after the results.", "values": {"filled_shells": {"La 5d": {"electrons_per_atom": 2.4, "centre_eV": -1.48, "lower_mark_eV": -4.8, "upper_mark_eV": -0.2}, "La 4f": {"electrons_per_atom": 0.2, "centre_eV": -1.1, "lower_mark_eV": -2.7, "upper_mark_eV": -0.1}, "Bi 6s": {"electrons_per_atom": 1.7, "centre_eV": -10.87, "lower_mark_eV": -11.1, "upper_mark_eV": -10.4}, "Bi 6p": {"electrons_per_atom": 4.3, "centre_eV": -2.39, "lower_mark_eV": -3.5, "upper_mark_eV": -1.4}}, "states_at_the_fermi_level_per_eV_per_atom": 0.63, "mean_states_per_eV_per_atom_in_ranges_from_the_fermi_level": {"−1.5 to 0 eV": 0.49, "−0.3 to 0 eV": 0.63, "0 to 0.3 eV": 0.65, "0 to 1.5 eV": 0.81}, "shares_at_the_fermi_level_percent": {"La 5d": 66, "Ca 3d": 13, "La 4f": 8, "Bi 6p": 5, "the rest": 9}, "states_at_the_fermi_level_per_eV_per_atom_of_its_element": {"Ca 3d": 0.24, "La 5d": 1.25, "La 4f": 0.14, "Bi 6s": 0.004, "Bi 6p": 0.094}}, "structure": {"cell": {"a": 4.688, "c": 17.876}, "sites": [["Ca", "4e", 0, 0, 0.1772], ["La", "4c", 0, 0.5, 0], ["Bi", "4e", 0, 0, 0.3581]], "relaxed_in": "r²SCAN+rVV10", "starting_structure": "a calculated one, made by putting other elements into a structure from the Materials Project or the Crystallography Open Database and relaxing it with the learned potential PET-OMat"}, "ground_state": {"method": "r²SCAN+rVV10", "program": "our DFT code", "energy_above_hull_meV_per_atom": 27, "magnetic_order": "ferromagnetic", "kind_of_order_is_decided_in_this_method": false}, "notes_on_the_results": {"notes": ["Within 1.5 eV of the Fermi level the density of states, per eV and atom and averaged over about 0.1 eV, is highest (1.18) at +1.10 eV. Within 1.5 eV of the Fermi level it is lowest (0.36) at −0.90 eV.", "The remaining notes are on the crystal's structure and ground state.", "The magnetic order is undecided, since the lowest states are too close to rank with confidence. DFT often gives a metal weak moments that the real one lacks, so this one's may not be real."]}, "run_times": {"this_property": ["Our DFT code, r²SCAN+rVV10 single point with density of states, 2 runs (6 atoms, 8×8×8 k-mesh, 15×15×15 k-mesh for the density of states, spin-polarised): 51 to 53 s each on 16 vCPUs (AMD EPYC).", "Of these, the runs added for the analysis of the shells (methods run: r²SCAN+rVV10) used 14 vCPU-minutes.", "Of these, the runs added for the analysis of the Fermi level (methods run: r²SCAN+rVV10) used 14 vCPU-minutes.", "A calculation may also rest on runs that weren't added for it."]}}